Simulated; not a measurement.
{"formula": "SrIn6Sn4", "space_group": "P-6m2", "property": "orbital make-up of the electronic states", "method": {"name": "r²SCAN, with Löwdin's projections of the states", "program": "our DFT code", "known_error": "In our tests on 61 crystals, our DFT code and VASP agreed within 0.05 eV on a centre and 1 point on a share nine times in ten, but another choice of orbitals often changes a share by 10 to 60% of itself, and typically moves a centre by 0.1 eV, or by 0.3 for an early metal's d and 0.7 for a metal's p."}, "notes": ["Our DFT code projects the states on free atoms' orbitals, made orthogonal by Löwdin's method, and our own script averages over energy, so counts and shares are approximate.", "A shell's centre is the mean energy of the middle 80% of its filled states, over all its element's atoms, and its marks are the means around their 10% and 90% points. Its count includes its share of the bonds, so a formally empty shell has one too.", "Energies are from the Fermi level, and states are counted down to −17 eV. A shell may have gaps between its marks, so its centre is a mean and needn't be a level. Weight in a distant band can pull a mark far out, and the centre too.", "Densities of states are of both spins, and are converged to about 5%, except beside narrow peaks and in dips. Those at the Fermi level are averaged over about 0.1 eV, so beside a steep edge they take in its tail.", "The rest of the states lies in shells that aren't named, such as most elements' outer s, or in no orbital, as between the atoms. Most metals' empty p shells aren't projected on, so their neighbours' counts and shares take in part of that weight.", "The empty d shell of Sr is projected on for the shares, and not for the counts.", "The d shell of Sr is wide enough to take in part of the neighbours' states, so its weight at the Fermi level can be too high.", "These states are calculated without spin–orbit coupling, which would split In 5p and Sn 5p.", "The remaining notes are on the crystal's structure and ground state.", "r²SCAN puts grey tin, the reference for Sn, about 0.1 eV per atom too far below white tin, the metal (against the real difference in Mehl et al., arXiv:2010.07168). So a metal's formation energy can be about 0.1 eV too high for each Sn atom, as our fit to measured intermetallics also finds, with a wide scatter. That changes its energy above the hull only where elemental Sn is a competing phase."], "structure": {"cell": {"a": 9.289, "c": 4.288}, "sites": [["Sr", "1a", 0, 0, 0], ["In", "3j", 0.5388, 0.4612, 0], ["In", "3k", 0.1934, 0.8066, 0.5], ["Sn", "1c", "1/3", "2/3", 0], ["Sn", "3k", 0.8158, 0.1842, 0.5]], "relaxed_in": "r²SCAN", "starting_structure": "a calculated one from the Alexandria database"}, "values": {"filled_shells": {"In 5s": {"electrons_per_atom": 1.4, "centre_eV": -4.71, "lower_mark_eV": -8.7, "upper_mark_eV": -1.0}, "In 5p": {"electrons_per_atom": 1.7, "centre_eV": -3.56, "lower_mark_eV": -8.5, "upper_mark_eV": -0.5}, "Sn 5s": {"electrons_per_atom": 1.5, "centre_eV": -6.98, "lower_mark_eV": -9.4, "upper_mark_eV": -2.3}, "Sn 5p": {"electrons_per_atom": 2.7, "centre_eV": -2.82, "lower_mark_eV": -6.4, "upper_mark_eV": -0.5}}, "states_at_the_fermi_level_per_eV_per_atom": 0.5, "mean_states_per_eV_per_atom_in_ranges_from_the_fermi_level": {"−1.5 to 0 eV": 0.49, "−0.3 to 0 eV": 0.5, "0 to 0.3 eV": 0.5, "0 to 1.5 eV": 0.5}, "shares_at_the_fermi_level_percent": {"Sn 5p": 35, "In 5p": 34, "In 5s": 15, "Sr 4d": 6, "Sn 5s": 6, "the rest": 4}, "states_at_the_fermi_level_per_eV_per_atom_of_its_element": {"Sr 4d": 0.35, "In 5s": 0.13, "In 5p": 0.31, "Sn 5s": 0.082, "Sn 5p": 0.48}}, "ground_state": {"method": "r²SCAN", "program": "our DFT code", "energy_above_hull_meV_per_atom": 122, "magnetic_order": "none"}, "notes_on_the_results": {"notes": ["Within 1.5 eV of the Fermi level the density of states, per eV and atom and averaged over about 0.1 eV, is highest (0.58) at +0.75 eV. Within 1.5 eV of the Fermi level it is lowest (0.43) at the upper end of that range."]}, "run_times": {"this_property": ["Our DFT code, r²SCAN single point with density of states, 2 runs (11 atoms, 200 k-points, 960-point k-mesh for the density of states): 22 to 40 s each on 16 vCPUs.", "Of these, the runs added for the analysis of the shells (methods run: r²SCAN) used 11 vCPU-minutes.", "Of these, the runs added for the analysis of the Fermi level (methods run: r²SCAN) used 5.9 vCPU-minutes.", "A calculation may also rest on runs that weren't added for it."]}}